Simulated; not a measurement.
{"formula": "MgInGa2", "space_group": "Pmmn", "property": "orbital make-up of the electronic states", "method": {"name": "r²SCAN, with Löwdin's projections of the states", "program": "our DFT code", "known_error": "In our tests on 61 crystals, our DFT code and VASP agreed within 0.05 eV on a centre and 1 point on a share nine times in ten, but another choice of orbitals often changes a share by 10 to 60% of itself, and typically moves a centre by 0.1 eV, or by 0.3 for an early metal's d and 0.7 for a metal's p."}, "notes": ["Our DFT code projects the states on free atoms' orbitals, made orthogonal by Löwdin's method, and our own script averages over energy, so counts and shares are approximate.", "A shell's centre is the mean energy of the middle 80% of its filled states, over all its element's atoms, and its marks are the means around their 10% and 90% points. Its count includes its share of the bonds, so a formally empty shell has one too.", "Energies are from the Fermi level, and states are counted down to −17 eV. A shell may have gaps between its marks, so its centre is a mean and needn't be a level. Weight in a distant band can pull a mark far out, and the centre too.", "Densities of states are of both spins, and are converged to about 5%, except beside narrow peaks and in dips. Those at the Fermi level are averaged over about 0.1 eV, so beside a steep edge they take in its tail.", "The rest of the states lies in shells that aren't named, such as most elements' outer s, or in no orbital, as between the atoms. Most metals' empty p shells aren't projected on, so their neighbours' counts and shares take in part of that weight.", "These states are calculated without spin–orbit coupling, which would split In 5p."], "values": {"filled_shells": {"In 5s": {"electrons_per_atom": 1.3, "centre_eV": -4.51, "lower_mark_eV": -8.8, "upper_mark_eV": -0.8}, "In 5p": {"electrons_per_atom": 1.7, "centre_eV": -3.98, "lower_mark_eV": -8.4, "upper_mark_eV": -0.7}, "Ga 4s": {"electrons_per_atom": 1.4, "centre_eV": -5.63, "lower_mark_eV": -9.3, "upper_mark_eV": -1.4}, "Ga 4p": {"electrons_per_atom": 2.3, "centre_eV": -3.47, "lower_mark_eV": -8.0, "upper_mark_eV": -0.6}}, "states_at_the_fermi_level_per_eV_per_atom": 0.38, "mean_states_per_eV_per_atom_in_ranges_from_the_fermi_level": {"−1.5 to 0 eV": 0.37, "−0.3 to 0 eV": 0.38, "0 to 0.3 eV": 0.39, "0 to 1.5 eV": 0.39}, "shares_at_the_fermi_level_percent": {"Ga 4p": 50, "In 5p": 16, "Ga 4s": 15, "In 5s": 9, "the rest": 10}, "states_at_the_fermi_level_per_eV_per_atom_of_its_element": {"In 5s": 0.14, "In 5p": 0.24, "Ga 4s": 0.11, "Ga 4p": 0.38}}, "structure": {"origin_choice": 2, "cell": {"a": 3.135, "b": 4.055, "c": 12.848}, "sites": [["Mg", "2a", 0.25, 0.25, 0.1718], ["In", "2a", 0.25, 0.25, 0.4181], ["Ga", "2a", 0.25, 0.25, 0.7181], ["Ga", "2a", 0.25, 0.25, 0.9462]], "relaxed_in": "r²SCAN", "starting_structure": "a calculated one from the Alexandria database"}, "ground_state": {"method": "r²SCAN", "program": "our DFT code", "energy_above_hull_meV_per_atom": 109, "magnetic_order": "none"}, "notes_on_the_results": {"notes": ["Within 1.5 eV of the Fermi level the density of states, per eV and atom and averaged over about 0.1 eV, is highest (0.41) at +0.45 eV. Within 1.5 eV of the Fermi level it is lowest (0.36) at −1.25 eV."]}, "run_times": {"this_property": ["Our DFT code, r²SCAN single point with density of states (8 atoms, 297 k-points, 1,680-point k-mesh for the density of states): 23 s on 16 vCPUs (Intel Xeon)."]}}